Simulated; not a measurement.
{"formula": "Ba2YCu3O6", "space_group": "P4/mmm", "property": "vacancy", "of": {"defect": "Y vacancy", "charge": 0}, "method": {"name": "r²SCAN supercell, relaxed in a fixed cell", "program": "dft", "known_error": "In 25 pure metals the vacancy's energy was 0.3 eV from the measured one on average and up to 1.1 eV off, and five vacancies other than O's in compounds with a gap were 0.2 to 1.1 eV too low; no alloy or metallic compound was checked, and of magnetic compounds only two oxides, whose O vacancies were 0.3 and 0.9 eV too high."}, "notes": ["Only the neutral defect was calculated, though in a crystal with a gap a charged one may cost less.", "The remaining notes are on the crystal's structure and ground state.", "r²SCAN can choose the wrong magnetic order, or give one to a crystal that really has none."], "caution": "The crystal's structure or ground state is in some doubt; see the notes after the results.", "structure": {"cell": {"a": 3.846, "c": 11.898}, "sites": [["Ba", "2g", 0, 0, 0.3061], ["Y", "1a", 0, 0, 0], ["Cu", "1d", 0.5, 0.5, 0.5], ["Cu", "2h", 0.5, 0.5, 0.1352], ["O", "2h", 0.5, 0.5, 0.3489], ["O", "4i", 0, 0.5, 0.1205]], "relaxed_in": "r²SCAN", "starting_structure": "a calculated one from the Materials Project"}, "values": {"formation_energy_with_its_atom_put_in_its_element_eV": null, "element_as": null, "change_of_net_moment_muB": null}, "ground_state": {"method": "r²SCAN", "program": "dft", "energy_above_hull_meV_per_atom": 0, "magnetic_order": "antiferromagnetic"}, "notes_on_the_results": {"notes": ["Its energy isn't settled. The electrons or holes that it frees crowd the bands of so small a supercell, which can make its energy far too high. In a supercell of 96 atoms that repeats every 10.9 Å, the calculation gave 9.79 eV for the vacancy, against hcp Y (space group P6_3/mmc, ferromagnetic in r²SCAN, unlike the real metal; the moments lower that metal by about 40 meV per Y atom). That is after 0.70 eV was taken off, by an estimate, for electrons or holes that crowd the bands. The cell's net moment changed by 2.22 μB. A lone vacancy's energy in this crystal may be very different, so nothing here counts as a value. A learned potential (PET-OMat) gave DFT its first guess. Five further starting structures for DFT had a new bond between two of the vacancy's anions, or one anion moved into the empty site. Those gave no clearly lower form.", "The remaining notes are on the crystal's structure and ground state.", "Without a U, the gap in r²SCAN of a compound with moments on an open d shell can be several times too narrow."]}, "run_times": {"this_property": ["The learned potential PET-OMat, relaxations of a supercell with a vacancy (95 atoms, 1 defect position): 76 s on 16 vCPUs (AMD EPYC).", "r²SCAN relaxation in a fixed cell, 7 runs (8 k-points, spin-polarised): from 70 s (96 atoms, 5 steps) to 8.0 min (95 atoms, 17 steps) on 16 vCPUs (AMD EPYC), summing to 24 min.", "r²SCAN single point, 15 runs (spin-polarised): from 22 s (24 atoms, 144 k-points) to 3.9 min (95 atoms, 36 k-points) on 16 vCPUs (AMD EPYC), summing to 25 min.", "r²SCAN single point (24 atoms, 32 k-points, spin-polarised): 27 s on 4 vCPUs (AMD EPYC).", "Together these used 14 vCPU-hours.", "Its runs, timed or not, include those on the perfect crystal, but not any shared ones behind its element's energy."]}}